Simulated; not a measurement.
{"formula": "VTeF2", "space_group": "P2/c", "property": "magnetic ground state among collinear orders", "method": {"name": "r²SCAN+U+rVV10 (U = 1 eV on V)", "program": "dft", "known_error": "On oxides and halides with a U in our tests, it told rightly whether a magnet has a net moment or is an antiferromagnet in 158 of 184, missed measured ordered moments by 0.3 μB on average, and gave an order to 10 of 11 that really have none. Its competing phases and elements may have used one too. Put on one zero, their energies agreed within 0.13 meV per atom in nine of ten, but about one magnetic run in fifty ended in another state."}, "notes": ["The moments are spins alone, and a site's is that within a sphere whose radius is about 0.4 of its atom's shortest bond.", "The values with spin–orbit coupling rest on a further run, with no atom moved and the spins started along c. All the others leave it out.", "With a U, an order of the d orbitals can distort a crystal far more than it really does."], "caution": "Some of these results are doubtful; see the notes after them.", "values": {"magnetic_order": "antiferromagnetic", "kind_of_order_is_decided_in_this_method": true, "net_moment_μB_per_formula_unit": 0.0, "site_moments_μB": {"V": [2.24, -2.24]}, "with_spin_orbit": {"sizes_of_spin_moments_μB": {"V": 2.24}}, "without_it_on_the_same_k_points": {"sizes_of_spin_moments_μB": {"V": 2.24}}}, "structure": {"cell": {"a": 8.211, "b": 3.097, "c": 5.831, "beta": 95.02}, "sites": [["V", "2e", 0, 0.2456, 0.25], ["Te", "2f", 0.5, 0.0088, 0.25], ["F", "4g", 0.1151, 0.2557, 0.9398]], "relaxed_in": "r²SCAN+U+rVV10 (U = 1 eV on V)", "starting_structure": "a calculated one from the Alexandria database"}, "ground_state": {"method": "r²SCAN+U+rVV10", "program": "dft", "energy_above_hull_meV_per_atom": 147}, "notes_on_the_results": {"notes": ["By their coarse meshes of k-points, the list's energies can be several meV off.", "The runs in the list of orders had another structure, spin state or filling of the orbitals than the ground state, so their energies don't measure the coupling of its spins.", "The crystal's relaxation began in space group R-3m with 4 atoms in the primitive cell, and didn't keep that symmetry.", "Spins are opposed in all of the V–V pairs at 3.10 Å and in all at 3.29 Å. The spins form (010) layers 1.6 Å apart, two up and two down.", "This is the lowest state found from 15 collinear starts. The list's distances and energies, per V, are from rougher runs with fewer k-points, on one structure from earlier in the search, far from the final one. With the two compared states relaxed and with the full k-points, this state lies 21 meV per V below parallel spins. The list leaves out further states, from +12.3 up.", "Parallel spins gain 278 meV per V by a distortion that changes the crystal's symmetry, to which an opposed order led, and the comparison allows for that.", "The electrons with a U may settle in several states, and this is the lowest that a search found in this cell. The orbitals with a U have less symmetry than the starting structure, and the atoms were free to follow.", "The crystal comes out as a metal with its U, which suits insulators: a U favours moments, and an order of charges or orbitals that would open a gap can be missed."]}}